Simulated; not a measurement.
{"formula": "Hf3Zr3AlSb2", "space_group": "P-62m", "property": "relaxed structure and formation energy", "method": {"name": "r²SCAN", "program": "dft", "known_error": "On compounds other than oxides and halides in our tests, it missed measured formation enthalpies by 0.06 eV per atom and volumes by 1.6% on average. Its competing phases and elements may have used any of our builds. Put on one zero, their energies agreed within 0.13 meV per atom in nine of ten, but about one magnetic run in fifty ended in another state."}, "notes": ["A learned potential took the relaxation's first steps, and DFT finished it. No distortion of lower symmetry was looked for, except any that an order of spins or orbitals brings, so the crystal may be unstable against one.", "The values with spin–orbit coupling rest on a further run, with no atom moved. All the others leave it out.", "The hull is built from a list of measured and predicted phases of these elements, in the same method. Most of those were relaxed by a learned potential and then loosely by DFT, which in a few left the potential's cell as it was.", "In our tests the cohesive energies of 22 transition metals missed by 0.4 eV per atom on average, and a compound carries its elements' errors in proportion.", "The states at the Fermi level are averaged over about 0.1 eV.", "The formation energy is relative to hcp Hf, ω-Zr (lower in r²SCAN than its usual form), fcc Al and rhombohedral Sb.", "Our list of phases has no other structure of this formula, so none was compared."], "values": {"formation_energy_eV_per_atom": -0.642, "energy_above_hull_meV_per_atom": 0, "cohesive_energy_eV_per_atom": 5.62, "band_gap_eV": 0.0, "states_at_fermi_level_per_eV_per_atom": 0.31, "unenhanced_sommerfeld_coefficient_mJ_per_K2_per_mol_of_atoms": 0.72, "density_g_per_cm3": 9.14, "volume_Å3_per_atom": 21.8, "magnetic_order": "none", "formation_energy_with_spin_orbit_eV_per_atom": -0.644, "band_gap_with_spin_orbit_eV": 0.0, "states_at_fermi_level_with_spin_orbit_per_eV_per_atom": 0.31, "dimensions_of_bonding": 3, "is_polar": false, "nearest_neighbours_Å": {"Hf–Al": 2.7, "Hf–Sb": 2.92, "Zr–Al": 3.02}, "neighbours": {"Hf": "2 Al at 2.70 Å, 2 Sb at 2.92 Å, 2 Hf at 3.14 Å and 6 Zr (4 at 3.31 and 2 at 3.36 Å)", "Zr": "1 Al at 3.02 Å, 4 Sb at 3.04 Å and 6 Hf (4 at 3.31 and 2 at 3.36 Å)", "Al": "6 Hf at 2.70 Å and 3 Zr at 3.02 Å", "Sb": "3 Hf at 2.92 Å and 6 Zr at 3.04 Å"}, "shortest_distances_of_other_pairs_Å": {"Zr–Zr": 3.98, "Al–Al": 3.99, "Sb–Sb": 3.99}, "lowest_mixture_of_other_formulas": [{"formula": "Zr5AlSb2", "space_group": "I4/mcm", "share_of_atoms": 0.533, "formation_energy_eV_per_atom": -0.755, "structure_is_from": "our own calculations"}, {"formula": "Hf3Sb", "space_group": "I-4", "share_of_atoms": 0.356, "formation_energy_eV_per_atom": -0.439, "structure_is_from": "the Materials Project"}, {"formula": "Hf4Al3", "space_group": "P6/mmm", "share_of_atoms": 0.104, "formation_energy_eV_per_atom": -0.446, "structure_is_from": "the Materials Project"}, {"formula": "Hf", "share_of_atoms": 0.007}], "energy_above_that_mixture_meV_per_atom": -38}, "structure": {"cell": {"a": 7.532, "c": 3.993}, "sites": [["Hf", "3f", 0.2405, 0, 0], ["Zr", "3g", 0.5987, 0, 0.5], ["Al", "1b", 0, 0, 0.5], ["Sb", "2c", "1/3", "2/3", 0]], "relaxed_in": "r²SCAN", "before_relaxation": {"source": "a calculated one from the Open Quantum Materials Database", "space_group": "P-62m", "cell": {"a": 7.574, "c": 3.968}, "sites": [["Hf", "3f", 0.2422, 0, 0], ["Zr", "3g", 0.5986, 0, 0.5], ["Al", "1b", 0, 0, 0.5], ["Sb", "2c", "1/3", "2/3", 0]]}}, "notes_on_the_results": {"notes": ["The relaxed crystal is itself among the listed phases, one from OQMD.", "No lower state came from starting with parallel spins."]}, "run_times": {"relaxation_and_ground_state": ["The learned potential PET-MAD, first guess at the structure, which DFT may not use (9 atoms): 12 s on 4 vCPUs (AMD EPYC).", "r²SCAN single point, 5 runs (9 atoms): from 12 s (225 k-points, light settings) to 35 s (54 k-points, spin-polarised) on 4 vCPUs, summing to 1.8 min.", "r²SCAN relaxation (9 atoms, 250 k-points, 5 steps): 31 s on 4 vCPUs (AMD EPYC).", "r²SCAN single point with band energies (9 atoms, 270 k-points, bands at 128 k-points): 17 s on 16 vCPUs (AMD EPYC).", "r²SCAN single point with density of states (9 atoms, 128 k-points, 1,024-point k-mesh for the density of states): 26 s on 4 vCPUs (AMD EPYC).", "r²SCAN+SOC single point with density of states (9 atoms, 128 k-points, 1,024-point k-mesh for the density of states): 29 s on 16 vCPUs (AMD EPYC).", "Together these used 24 vCPU-minutes."]}}